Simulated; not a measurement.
{"formula": "Ta14WSn", "space_group": "Cmmm", "property": "Mössbauer parameters", "of": {"nucleus": "119Sn"}, "method": {"name": "r²SCAN", "program": "dft", "known_error": "In our tests its isomer shifts missed 27 measured ones by 0.12 mm/s on average, and its splittings were typically a quarter off, and too large for tin(II)."}, "notes": ["The parameters are for atoms at rest. Velocities are for the γ ray of 23.87 keV. The splitting has the sign of eQVzz, for the excited level's tabulated quadrupole moment Q of −132 mb (Stone, IAEA, INDC(NDS)-0833, 2021).", "The isomer shift is against CaSnO₃ or SnO₂, from the density at the nucleus by a straight line that is fitted to the measured shifts of 27 sites. How well it ranks similar crystals hasn't been tested.", "Spin–orbit coupling is left out, which can move the gradients at and beside Ta, W and Sn. In our tests it moved some heavy elements' by next to nothing, and Bi's in Bi₂Se₃ by over half.", "Where the asymmetry is near 1, the signs and Vzz's axis say little."], "values": {"sites": {"Sn": {"isomer_shift_mm_per_s": 1.32, "quadrupole_splitting_mm_per_s": -0.43, "Vzz_1e21_V_per_m2": 4.56, "asymmetry": 0.96, "Vzz_axis": "along a"}}}, "structure": {"cell": {"a": 6.629, "b": 9.368, "c": 9.295}, "sites": [["Ta", "2a", 0, 0, 0], ["Ta", "2b", 0.5, 0, 0], ["Ta", "4e", 0.25, 0.25, 0], ["Ta", "4f", 0.25, 0.25, 0.5], ["Ta", "8n", 0, 0.2463, 0.2495], ["Ta", "8o", 0.2625, 0, 0.2496], ["W", "2c", 0.5, 0, 0.5], ["Sn", "2d", 0, 0, 0.5]], "relaxed_in": "r²SCAN", "starting_structure": "a calculated one from the Alexandria database"}, "ground_state": {"method": "r²SCAN", "program": "dft", "energy_above_hull_meV_per_atom": 50, "magnetic_order": "none"}, "notes_on_the_results": {"notes": ["By Löwdin's projections, Sn's valence shell holds 1.23 s and 3.15 p electrons, of which the p orbital along the axis of Vzz holds 1.02 electrons, and the two across it 1.06 each on average. These counts move charge from anions to cations, so they compare only between sites with like neighbours, and to about 0.03 electron. In our tests an imbalance of under 0.2 electron followed the gradient poorly. In a few test crystals an s electron was worth about +3.6 mm/s of shift, and a p electron −0.4."]}, "run_times": {"this_property": ["r²SCAN single point with electric field gradients, 2 runs (16 atoms): 12 s (360 k-points) and 17 s (847 k-points) on 16 vCPUs (AMD EPYC).", "r²SCAN single point (16 atoms, 768 k-points): 71 s on 16 vCPUs (Intel Xeon).", "Together these used 27 vCPU-minutes."]}}